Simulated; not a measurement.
{"formula": "RbTl(SeH)2", "space_group": "I4/m", "property": "orbital make-up of the electronic states", "method": {"name": "r²SCAN+rVV10, with Löwdin's projections of the states", "program": "our DFT code", "known_error": "In our tests on 61 crystals, our DFT code and VASP agreed within 0.05 eV on a centre and 1 point on a share nine times in ten, but another choice of orbitals often changes a share by 10 to 60% of itself, and typically moves a centre by 0.1 eV, or by 0.3 for an early metal's d and 0.7 for a metal's p."}, "notes": ["Our DFT code projects the states on free atoms' orbitals, made orthogonal by Löwdin's method, and our own script averages over energy, so counts and shares are approximate.", "A shell's centre is the mean energy of the middle 80% of its filled states, over all its element's atoms, and its marks are the means around their 10% and 90% points. Its count includes its share of the bonds, so a formally empty shell has one too.", "Energies are from the valence-band top, and states are counted down to −12 eV, or −17 for Rb 4p, Tl 6s, Tl 6p and Se 4p. A shell may have gaps between its marks, so its centre is a mean and needn't be a level. Weight in a distant band can pull a mark far out, and the centre too.", "The shares of the highest filled and the lowest empty state are means over any states that are degenerate with them. Those within 0.3 eV can differ, since a flatter band nearby can outweigh that state.", "The rest of the states lies in shells that aren't named, such as most elements' outer s, or in no orbital, as between the atoms. Most metals' empty p shells aren't projected on, so their neighbours' counts and shares take in part of that weight.", "These states are calculated without spin–orbit coupling, which would split Rb 4p, Se 4p and Tl 6p.", "The remaining notes are on the crystal's structure and ground state.", "The gap in r²SCAN+rVV10 is typically 20 to 30% too narrow, by our tests.", "With spin–orbit coupling a gap in r²SCAN+rVV10 is usually too narrow, so it needn't be nearer the real one than the gap without."], "values": {"filled_shells": {"Rb 4p": {"electrons_per_atom": 6.0, "centre_eV": -10.52, "lower_mark_eV": -10.7, "upper_mark_eV": -10.4}, "Tl 6s": {"electrons_per_atom": 1.9, "centre_eV": -4.41, "lower_mark_eV": -5.9, "upper_mark_eV": -1.0}, "Tl 6p": {"electrons_per_atom": 1.0, "centre_eV": null, "lower_mark_eV": null, "upper_mark_eV": -0.7}, "H 1s": {"electrons_per_atom": 0.6, "centre_eV": -4.49, "lower_mark_eV": -5.7, "upper_mark_eV": -3.0}, "Se 4p": {"electrons_per_atom": 4.7, "centre_eV": -1.74, "lower_mark_eV": -4.9, "upper_mark_eV": -0.4}}, "shares_within_0.3_eV_of_the_valence_band_top_percent": {"Se 4p": 83, "Tl 6s": 12, "Tl 6p": 3, "the rest": 2}, "shares_within_0.3_eV_of_the_conduction_band_bottom_percent": {"Tl 6p": 70, "Se 4p": 7, "H 1s": 2, "the rest": 20}, "shares_of_the_highest_filled_state_percent": {"Se 4p": 82, "Tl 6s": 15, "Tl 6p": 2, "the rest": 1}, "shares_of_the_lowest_empty_state_percent": {"Tl 6p": 72, "Se 4p": 4, "H 1s": 2, "the rest": 22}}, "structure": {"cell": {"a": 7.863, "c": 9.012}, "sites": [["Rb", "4d", 0, 0.5, 0.25], ["Tl", "4e", 0, 0, 0.2218], ["H", "8h", 0.2432, 0.4131, 0], ["Se", "8h", 0.2239, 0.7543, 0]], "relaxed_in": "r²SCAN+rVV10", "starting_structure": "a calculated one, made by putting other elements into a structure from the Materials Project or the Crystallography Open Database and relaxing it with the learned potential PET-OMat"}, "ground_state": {"method": "r²SCAN+rVV10", "program": "our DFT code", "energy_above_hull_meV_per_atom": 10, "magnetic_order": "none"}, "notes_on_the_results": {"notes": ["Part of Tl 6p lies far down, among the s bands, which pull its lower mark down to −12.4 eV, and can pull its centre too, which comes out at −3.11 eV, so neither is given as a value.", "The highest energy at which Rb 4p holds most of the states is −10.34 eV, and the next band begins 3.90 eV above that."]}, "run_times": {"this_property": ["Our DFT code, r²SCAN+rVV10 single point with density of states (12 atoms, 5×5×5 k-mesh, 10×10×10 k-mesh for the density of states): 41 s on 16 vCPUs (Intel Xeon)."]}}